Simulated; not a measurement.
{"formula": "Ti4Fe3Ni", "space_group": "Pmmm", "property": "magnetocrystalline anisotropy and orbital moments", "method": {"name": "r²SCAN with spin–orbit coupling, in the projected form, by second variation, summed by tetrahedra", "program": "dft", "known_error": "On 20 ferromagnetic metals in our tests, given their measured structures and orders, it had the measured easy direction for 16 and the anisotropy constant within a factor of two for 10, but another order can reverse its sign. r²SCAN has no unique form for spins that can tilt. On 60 random magnets with small cells, in the DFT code but with smearing, older PAW data and coarser k-meshes, the spin–orbit part in its multicollinear form, which we trust less, differed from the projected form's by a median of 21%, and had the other sign for 6. In the projected form, second variation came within 10% of self-consistent runs for 56 of the 58 of those that had both."}, "notes": ["The anisotropy is for 0 K, and includes the dipolar energy. We haven't tested the orbital moments against measurements.", "An element's sites are numbered as they come in the structure.", "The remaining notes are on the crystal's structure and ground state.", "r²SCAN puts the magnetic metals Cr, Fe and Co too low in energy beside many of their compounds, so one that has been made can seem unstable, most of all where that element is among its competing phases.", "r²SCAN can give a metal moments that are too large, or that the real one lacks, and can choose the wrong order."], "values": {"anisotropy_constant_MJ_per_m3": 0.064, "anisotropy_energy_meV_per_magnetic_atom": 0.014, "easy_axis": "c", "hard_axis": "b", "direction_is_clear_of_the_k_point_error": true, "spin_magnetisation_T": 0.16, "orbital_moments_μB": {"spins along c": {"Ti1": -0.016, "Ti2": -0.01, "Ti3": -0.014, "Fe1": 0.028, "Fe2": 0.026, "Ni": 0.026}, "spins along a": {"Ti1": -0.015, "Ti2": -0.011, "Ti3": -0.013, "Fe1": 0.025, "Fe2": 0.025, "Ni": 0.033}}}, "structure": {"cell": {"a": 2.996, "b": 4.214, "c": 8.4}, "sites": [["Ti", "1a", 0, 0, 0], ["Ti", "1c", 0, 0, 0.5], ["Ti", "2r", 0, 0.5, 0.2445], ["Fe", "1f", 0.5, 0.5, 0], ["Fe", "2s", 0.5, 0, 0.2539], ["Ni", "1h", 0.5, 0.5, 0.5]], "relaxed_in": "r²SCAN", "starting_structure": "a calculated one from the Alexandria database"}, "ground_state": {"method": "r²SCAN", "program": "dft", "energy_above_hull_meV_per_atom": 17, "magnetic_order": "ferrimagnetic"}, "notes_on_the_results": {"notes": ["Spin–orbit coupling is added to the collinear state by second variation. In r²SCAN the spin moments within atomic spheres are Ti1 −0.69, Ti2 −0.38, Ti3 −0.56, Fe1 1.50, Fe2 1.50, Ni 0.45 μB. The magnetic atoms are taken to be those of Fe1 and Fe2.", "The easiest direction is c. Spins along a cost 0.0141 meV per magnetic atom more, and along b, the hardest, 0.0258. The barrier between the first two is K = 0.064 MJ/m³, to within about 0.010 from the k-points and how they are summed.", "In meV per magnetic atom, the energy along a less that along c is made of +0.0122 from spin–orbit coupling in second variation with smearing, +0.0017 from removing the smearing and +0.0002 from the dipolar fields between the atoms (without a sample's shape). Half the change in each element's spin–orbit energy is Ti +0.0022, Fe +0.0035, Ni +0.0060. That splits what two elements cause together equally between them, and would add up to the first part if second order were exact.", "Orbital moments are means over a site's atoms, projected on orthogonalised (Löwdin) atomic orbitals, in second variation, and positive where parallel to the atom's spin.", "The anisotropy field 2|K|/M would be 1.00 T and the hardness 1.77, but no field, magnetic hardness or energy product is given as a value where μ₀M is under 0.2 T.", "The dipolar part is summed over the spin density of the run without spin–orbit coupling. It leaves out each atom's field on itself, taking an atom to be all the points that lie nearest to it. With touching spheres as the atoms, it would be +0.0005 meV per magnetic atom, in place of +0.0002.", "In its projected form, r²SCAN sees the spin density only along the direction that is being tested, so a tilt of the spins away from that direction has no exchange field.", "The finest k-mesh has 3,920 points. The directions' energies are summed on it by tetrahedra, which have no smearing but converge more slowly with the k-mesh. The density, the spin and orbital moments and the elements' shares have a Gaussian smearing of 0.1 eV. The PAW data and the cutoff, of 561 eV, are the defaults of the DFT code."]}, "run_times": {"this_property": ["r²SCAN single point (8 atoms, 490 k-points, spin-polarised): 29 s on 4 vCPUs (Intel Xeon).", "NumPy and SciPy, dipolar sum over the spin density: 3 s on 4 vCPUs (Intel Xeon).", "r²SCAN single point with force-theorem magnetic anisotropy, continued from the converged state (8 atoms, 490 k-points, 3,920-point k-mesh for the non-self-consistent bands, spin-polarised): 4.7 min on 4 vCPUs (Intel Xeon).", "Together these used 21 vCPU-minutes."]}}